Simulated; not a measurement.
{"formula": "Rb2TlNpF8", "space_group": "I-4m2", "property": "relaxed structure and formation energy", "method": {"name": "r²SCAN", "program": "dft", "known_error": "On compounds of Pa to Cm in our tests, with or without rVV10, it missed over 50 measured formation enthalpies by 0.07 to 0.08 eV per atom and 147 volumes by 2.2% on average."}, "notes": ["A learned potential took the relaxation's first steps, and DFT finished it. No distortion of lower symmetry was looked for, except any that an order of spins or orbitals brings, so the crystal may be unstable against one.", "The values with spin–orbit coupling rest on a further run, with no atom moved and the spins started along c. All the others leave it out. With Pa to Cm we haven't tested the coupling's effect on the formation energy against measurement, and it can differ much between functionals and between programs.", "The hull is built from a list of measured and predicted phases of these elements, in the same method. Most of those were relaxed by a learned potential and then loosely by DFT, which in a few left the potential's cell as it was.", "In our tests the cohesive energies of Th to Cm missed by up to 1 eV per atom.", "Without spin–orbit coupling, which lowers free atoms of Tl, Pb, Bi and Po, the cohesive energy is too high.", "A label such as Rb1 counts that element's sites, in the structure's order.", "The formation energy is relative to bcc Rb, hcp Tl, α-Np and F₂ molecules.", "Our list of phases has no other structure of this formula, so none was compared.", "A partly filled 5f shell has several states in r²SCAN, and a calculation can end in one that is up to 0.1 eV per atom above the lowest, with another gap and another ranking of the magnetic orders.", "The moments on neptunium are the spins alone, without the orbital moment, which opposes the spin and is usually as large or larger. The real moments on neptunium, and their order, may be quite different, or they may vanish.", "Neptunium has no stable isotope, so this crystal is radioactive.", "r²SCAN can choose the wrong magnetic order, or give one to a crystal that really has none."], "caution": "Some of these results are doubtful; see the notes after them.", "structure": {"cell": {"a": 6.162, "c": 12.017}, "sites": [["Rb", "2a", 0, 0, 0], ["Rb", "2c", 0, 0.5, 0.25], ["Tl", "2b", 0, 0, 0.5], ["Np", "2d", 0, 0.5, 0.75], ["F", "16j", 0.2056, 0.2936, 0.6451]], "relaxed_in": "r²SCAN", "before_relaxation": {"source": "a calculated one from the Alexandria database", "space_group": "I-4m2", "cell": {"a": 6.239, "c": 12.224}, "sites": [["Rb", "2a", 0, 0, 0], ["Rb", "2c", 0, 0.5, 0.25], ["Tl", "2b", 0, 0, 0.5], ["Np", "2d", 0, 0.5, 0.75], ["F", "16j", 0.2043, 0.295, 0.6455]]}}, "values": {"formation_energy_eV_per_atom": -3.194, "energy_above_hull_meV_per_atom": 33, "cohesive_energy_eV_per_atom": 4.44, "band_gap_eV": 0.79, "gap_is_direct": false, "least_direct_gap_eV": 0.82, "density_g_per_cm3": 5.56, "volume_Å3_per_atom": 19.02, "magnetic_order": "ferromagnetic", "kind_of_order_is_decided_in_this_method": false, "net_moment_μB_per_formula_unit": 2.0, "formation_energy_with_spin_orbit_eV_per_atom": -3.192, "band_gap_with_spin_orbit_eV": 0.71, "dimensions_of_bonding": 3, "is_polar": false, "nearest_neighbours_Å": {"Np–F": 2.19, "Tl–F": 2.81, "Rb–F": 2.82}, "neighbours": {"Rb1": "8 F at 2.82 Å [distorted RbF₈ cube]", "Rb2": "8 F at 2.86 Å [distorted RbF₈ cube]", "Tl": "8 F at 2.81 Å [distorted TlF₈ cube]", "Np": "8 F at 2.19 Å [NpF₈ cube]", "F": "1 Np at 2.19 Å, 1 Tl at 2.81 Å and 2 Rb at 2.82 and 2.86 Å"}, "lowest_mixture_of_other_formulas": [{"formula": "Rb2NpF6", "space_group": "Cmcm", "share_of_atoms": 0.404, "formation_energy_eV_per_atom": -3.629, "structure_is_by_analogy": true}, {"formula": "Rb7Np6F32", "space_group": "R-3", "share_of_atoms": 0.288, "formation_energy_eV_per_atom": -3.715, "structure_is_by_analogy": true}, {"formula": "Tl3F5", "space_group": "Pnma", "share_of_atoms": 0.179, "formation_energy_eV_per_atom": -2.007, "structure_is_from": "Alexandria"}, {"formula": "Rb2TlF5", "space_group": "Pnma", "share_of_atoms": 0.128, "formation_energy_eV_per_atom": -2.572, "structure_is_from": "Alexandria"}], "energy_above_that_mixture_meV_per_atom": 33}, "notes_on_the_results": {"notes": ["The lowest orders that were compared lie within 1 meV per magnetic atom of each other, so in this method the crystal would order only below about 10 K, if at all, unless other pairs of spins couple more strongly.", "Through its 8 F, Tl shares edges with 4 Np. Through its 8 F, Np shares edges with 4 Tl. That count leaves out Rb.", "The magnetic order is undecided, since the lowest states are too close to rank with confidence.", "The gap depends on the order: in r²SCAN and on the same k-points, another state, with opposed spins and no net moment, has a gap that is 0.08 eV wider.", "The band gap is indirect, from the zone-boundary point k = (0.5, 0.5, 0.5) to the zone-boundary point k = (0, 0, 1). Both edges of the gap belong to the majority spin. The least direct gap within one spin lies at the zone-boundary point k = (0.5, 0.5, 0.5). r²SCAN puts the filled 5f levels of neptunium too high and the empty ones too low, so the real gap may be much wider than r²SCAN's, as it was by 1.5 to 2 eV in our tests of three dioxides. Here k is in the reciprocal axes of the conventional cell.", "Spin–orbit coupling changes the gap by at most a third, and on average narrows the direct gaps by under a third of the least one, so the bands are taken not to be inverted by it."]}, "run_times": {"relaxation_and_ground_state": ["The learned potential PET-OMat, first guess at the structure, which DFT may not use (12 atoms): 8 s on 4 vCPUs (Intel Xeon).", "r²SCAN single point, 8 runs: from 12 s (12 atoms, 4×4×4 k-mesh, spin-polarised, light settings) to 81 s (12 atoms, 6×6×6 k-mesh, spin-polarised) on 4 vCPUs, summing to 5.2 min.", "r²SCAN single point, 5 runs (spin-polarised): from 19 s (12 atoms, 36 k-points) to 45 s (24 atoms, 32 k-points, light settings) on 16 vCPUs, summing to 2.3 min.", "r²SCAN relaxation, 3 runs (spin-polarised): from 45 s (24 atoms, 100 k-points, 2 steps) to 1.7 min (12 atoms, 200 k-points, 8 steps) on 16 vCPUs, summing to 3.4 min.", "r²SCAN single point with band energies, 2 runs (12 atoms, 200 k-points, spin-polarised): 23 s (bands at 14 k-points) and 37 s (bands at 71 k-points) on 16 vCPUs (Intel Xeon).", "r²SCAN single point with band energies (12 atoms, 75 k-points, bands at 16 k-points, spin-polarised): 31 s on 4 vCPUs (AMD EPYC).", "r²SCAN+SOC single point with band energies, 2 runs (12 atoms, 75 k-points): 52 s (bands at 16 k-points) and 86 s (with a search for the band edges over many further k-points) on 16 vCPUs (Intel Xeon).", "Together these used 2.8 vCPU-hours."]}}